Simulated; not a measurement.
{"fragment": "AlI3", "formula": "AlI3", "covered_by": "Sc*, 12 in the cell, or 10.3 a nm²", "face": "Al₃Sc(111)", "about": "Part of a network of reactions for the thermal atomic layer deposition of Al3Sc on itself. The slab was cut from the crystal at rev-vdW-DF2's lattice (a = 4.094 Å), and is 7.3 Å thick, with its lowest 50% of atoms held and Al and Sc outermost. In rev-vdW-DF2 it had the lowest surface energy of 9 endings of 5 low-index faces that aren't polar, each in its smallest cell, at chemical potentials midway between those of the film's equilibria with its two neighbouring solids. In rev-vdW-DF2's tests of this slab with Cl, CO and an adatom, a finer k-mesh than the energies' moved an energy of adsorption by up to 0.03 eV (2.3%), a wider cell (where the site was the same) by 0.04 eV (2.8%), and more held layers by 0.11 eV (7.6%), where the percentages are of those energies' mean size.", "method": "Plane-wave PAW DFT in our DFT code. rev-vdW-DF2 made the structures and vibrations, from starts that learned potentials proposed, and r²SCAN+rVV10, optB88-vdW and RPBE are single points on those structures. optB88-vdW is close kin to rev-vdW-DF2, so their agreement shows little. RPBE has no dispersion, so it binds large fragments too weakly, to the slab and to each other. A star marks what is adsorbed. Energies are electronic, with no zero-point energy unless they say so. PET-MAD ran with D3 dispersion. The slab is Al48Sc16, with its lowest 32 atoms held, in a cell of 1.16 nm² by 30 Å, with a dipole correction. Its k-mesh is 2×2 shifted for structures and 3×3 shifted for energies, which are extrapolated from a Gaussian smearing of 0.2 eV. Each energy had a search for lower electronic states. rev-vdW-DF2's also tested for a magnet, and the other methods have spin only where it found one. But r²SCAN+rVV10, which favours magnets, was tried with spin on this layer in any case. In a bond or a structure the slab's atoms are marked (s) and the layer's (l), and z is from the slab's highest atom under the layer alone. Atoms count as bonded within 1.22 times the sum of their covalent radii plus 0.1 Å, and hollows of different stacking aren't told apart. The layer serves as the surface. Its atoms stay near their places in the lowest arrangement found in which all touch the slab, and none of the slab's moves by over about 1.8 Å. Each energy is taken against that layer alone. Whatever the equation names is added to the whole layer. Whether such a layer would form, or last at a process's temperature, isn't tested here.", "the_layer_alone_in_rev-vdW-DF2": {"copies_by_their_bonds": {"Sc to 3 Al": 8, "Sc to 1 Sc": 4}, "contacts_of_bonding_length_between_copies": {"Sc–Sc": 36}}, "known_errors": ["Against 9 binding energies of H, O and small molecules on Ru, Rh and Ir, derived from measurements, the mean absolute error was 0.33 eV (29% of the mean size) in rev-vdW-DF2, 0.49 (43%) in r²SCAN+rVV10, 0.33 (29%) in optB88-vdW and 0.29 (25%) in RPBE. In rev-vdW-DF2, all of them were too strong. RPBE's error is mostly that of NH₃ and two alkanes, which it binds too weakly or not at all. In rev-vdW-DF2, 7 differences between them of over 0.2 eV (0.61 on average) were 25% off, and 100% had the right sign. So rev-vdW-DF2 missed our pass mark (0.2 eV and 25%, with differences under 50% off and 85% right in sign). Trends between faces are barely tested. No measured case had a halogen, a precursor or a large ligand, or was on Mo or a compound.", "In all 26 whole reactions that were checked against tabulated enthalpies (of metal halides, carbonyls and RuO₄), all four methods put the way from the gaseous precursor to the film too far uphill, by a mean 1.6 to 1.9 eV a molecule (47% to 57% of the mean size). Their spread doesn't show this error, and how it's shared among the steps is unknown.", "That check is of clean faces. Among spectators only two values were checked, water's binding among O on Ru and CO's barrier to burning among O on Rh (with 0.44 of a layer, against the measured 0.5), and the mean absolute error was 0.18 eV (20% of the mean size) in rev-vdW-DF2, 0.33 (37%) in r²SCAN+rVV10, 0.18 (21%) in optB88-vdW and 0.27 (30%) in RPBE. These are too few for a pass.", "A lower arrangement may exist. A fragment that is no step's reactant has seldom had such a start.", "Of 161 random states and tops on covered faces, a search twice as long from another seed found one lower by over 0.1 eV for 29 (18%), by 1.12 eV at most, and only a higher one for 25. It found one for 1 of the 2 that had none.", "In 14 random cases with no spin in the narrower cells, VASP's r²SCAN+rVV10 gave the saddles' heights over their two ends within 0.008 eV of this program's on average (1.0% of their mean size), and 0.04 eV at worst."], "search": "The learned potential PET-MAD relaxed 112 starts, and then 64 changes to the lowest. The starts brought the free molecule down onto the layer, so a lower form may lie behind a barrier. Another learned potential relaxed the lowest again, with more starts. DFT relaxed 5 of the proposed structures.", "outcome": "No minimum was found in which it and the layer both stay whole. In rev-vdW-DF2 the lowest of the starts that broke gave AlI* + 2 I*.", "run_times": ["a search for a fragment's layers with the learned potential PET-MAD (84 atoms): 1,214 s on 16 vCPUs (AMD EPYC).", "anneals by molecular dynamics, and relaxations with a learned potential, and not DFT (76 atoms): 94 s on one shared H100.", "relaxations with a learned potential, and not DFT, 2 runs (76 to 80 atoms): 1 to 15 s each on one shared H100.", "rev-vdW-DF2 relaxation of a slab in our DFT code, 9 runs (76 to 80 atoms): 102 to 1,678 s each on 16 vCPUs (AMD EPYC, Intel Xeon).", "rev-vdW-DF2 single point on a slab in our DFT code, with a search for lower electronic states, 3 runs (76 atoms): 28 to 417 s each on 16 vCPUs (AMD EPYC, Intel Xeon).", "a search for a fragment's poses with the learned potential PET-MAD (80 atoms): 1,389 s on 16 vCPUs (Intel Xeon).", "r²SCAN+rVV10 single point on a slab in our DFT code, with a search for lower electronic states, 2 runs (76 atoms): 126 to 3,402 s each on 16 vCPUs (Intel Xeon).", "optB88-vdW single point on a slab in our DFT code, with a search for lower electronic states (76 atoms): 44 s on 16 vCPUs (AMD EPYC).", "RPBE single point on a slab in our DFT code, with a search for lower electronic states (76 atoms): 31 s on 16 vCPUs (AMD EPYC)."]}